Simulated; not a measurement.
{"formula": "MnGa", "space_group": "P4/mmm", "property": "vacancy", "of": {"defect": "Mn vacancy", "charge": 0}, "method": {"name": "r²SCAN supercell, relaxed in a fixed cell", "program": "dft", "known_error": "In 25 pure metals the vacancy's energy was 0.3 eV from the measured one on average and up to 1.1 eV off; no alloy or metallic compound was checked, and of magnetic compounds only two oxides, whose O vacancies were 0.3 and 0.9 eV too high."}, "notes": ["It is in an antiferromagnetic supercell of 64 atoms that repeats every 10.7 Å.", "In the compound the chemical potential of Mn is at most its element's, and wherever it is lower, the vacancy costs less by as much.", "The remaining notes are on the crystal's structure and ground state.", "r²SCAN can give a metal moments that are too large, or that the real one lacks, and can choose the wrong order.", "r²SCAN's large moments on Mn made several metals' volumes over 5% too large in our tests."], "caution": "The crystal's structure or ground state is in some doubt; see the notes after the results.", "structure": {"cell": {"a": 2.78, "c": 3.654}, "sites": [["Mn", "1a", 0, 0, 0], ["Ga", "1d", 0.5, 0.5, 0.5]], "relaxed_in": "r²SCAN", "starting_structure": "a calculated one from the Materials Project"}, "values": {"formation_energy_with_its_atom_put_in_its_element_eV": 0.96, "the_same_with_no_atom_moved_eV": 1.01, "element_as": "antiferromagnetic δ-Mn (space group Im-3m, lower in r²SCAN than its usual form)", "change_of_net_moment_muB": 3.4}, "ground_state": {"method": "r²SCAN", "program": "dft", "energy_above_hull_meV_per_atom": 0, "magnetic_order": "antiferromagnetic"}, "notes_on_the_results": {"notes": ["Relaxing moves the nearest atoms: 8 Ga by 0.04 Å inwards on average; 4 Mn by 0.02 Å inwards on average.", "A learned potential (PET-OMat) gave DFT its first guess, and found no other low minimum by pushing the atoms around this vacancy.", "The remaining notes are on the crystal's structure and ground state.", "Against the structure on which the magnetic orders were first compared, the lowest one's relaxation strains the crystal by up to 3.6%."]}, "run_times": {"this_property": ["The learned potential PET-OMat, relaxations of a supercell with a vacancy (63 atoms, 1 defect position): 23 s on 16 vCPUs (AMD EPYC).", "r²SCAN relaxation in a fixed cell, 2 runs (16 k-points, spin-polarised, 4 steps): 36 s (64 atoms) and 38 s (63 atoms) on 16 vCPUs (AMD EPYC).", "r²SCAN single point, 2 runs (4 atoms, spin-polarised): 6 s (256 k-points) and 14 s (3,072 k-points) on 4 vCPUs (AMD EPYC).", "r²SCAN single point, 2 runs (63 atoms, spin-polarised): 28 s (16 k-points) and 2.0 min (192 k-points) on 16 vCPUs (AMD EPYC).", "Together these used 67 vCPU-minutes.", "Its runs, timed or not, include those on the perfect crystal, but not any shared ones behind its element's energy."]}}